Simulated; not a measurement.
{"formula": "RbSrPuCl6", "space_group": "P-31c", "property": "electric field gradients and quadrupole couplings", "method": {"name": "r²SCAN+U (U = 1 eV on Pu)", "program": "dft", "known_error": "In our tests on 74 crystals, none a known magnet or with a U, 83 quadrupole couplings lay typically 10% from the measured ones, but small ones can be far off, and in four salts with nearly degenerate d orbitals Fe's Mössbauer splittings were mostly 1.6 to 3 times too large."}, "notes": ["The gradients are for atoms at rest. Vzz is the tensor's principal value of largest size. A coupling is the size of eQVzz/h, for the isotope's tabulated quadrupole moment Q (Stone, IAEA, INDC(NDS)-0833, 2021).", "Spin–orbit coupling is left out, which can move the gradients at and beside Pu. In our tests it moved some heavy elements' by next to nothing, and Bi's in Bi₂Se₃ by over half.", "The remaining notes are on the crystal's structure and ground state.", "With spin–orbit coupling a gap in r²SCAN+U is usually too narrow, so it needn't be nearer the real one than the gap without.", "r²SCAN+U can choose the wrong magnetic order, or give one to a crystal that really has none."], "caution": "Some of these results are doubtful; see the notes after them.", "structure": {"cell": {"a": 7.469, "c": 13.523}, "sites": [["Rb", "2b", 0, 0, 0], ["Sr", "2c", "1/3", "2/3", 0.25], ["Pu", "2d", "2/3", "1/3", 0.25], ["Cl", "12i", 0.0157, 0.3759, 0.6373]], "relaxed_in": "r²SCAN+U (U = 1 eV on Pu)", "starting_structure": "a calculated one from the Alexandria database"}, "values": {"sites": {"Rb": {"Vzz_1e21_V_per_m2": 0.31, "asymmetry": 0.7, "isotope": "87Rb", "quadrupole_coupling_size_MHz": 0.993, "highest_NQR_line_MHz": 0.536}, "Sr": {"Vzz_1e21_V_per_m2": 2.24, "asymmetry": 0.15, "isotope": "87Sr", "quadrupole_coupling_size_MHz": 16.5, "highest_NQR_line_MHz": 2.75}, "Pu": {"Vzz_1e21_V_per_m2": null}, "Cl": {"Vzz_1e21_V_per_m2": 3.27, "asymmetry": 0.91, "isotope": "35Cl", "quadrupole_coupling_size_MHz": 6.47, "highest_NQR_line_MHz": 3.65}}}, "ground_state": {"method": "r²SCAN+U", "program": "dft", "energy_above_hull_meV_per_atom": 41, "magnetic_order": "ferromagnetic", "kind_of_order_is_decided_in_this_method": false}, "notes_on_the_results": {"notes": ["In 10²¹ V/m², Vzz comes out as +10.3 (asymmetry 0.24) at Pu. That isn't given as a value, since the f shell may be partly filled, and this calculation can't be relied on for which of its orbitals are filled.", "By Löwdin's projections, Cl's p orbital along the axis of Vzz holds 1.79 electrons, and the two across it 1.85 each on average. These counts move charge from anions to cations, so they compare only between sites with like neighbours, and to about 0.03 electron. In our tests an imbalance of under 0.2 electron followed the gradient poorly.", "The gradients are those of the magnetic state, whose order, uneven filling of the orbitals or slight distortion can give a site a gradient or an asymmetry that the structure's symmetry forbids. Where it makes a site's atoms differ, the largest is given. Vzz runs from ±2.66 to 3.27 at Cl. An NQR line leaves out the hyperfine field of that order, which would split it.", "Where the asymmetry is near 1, Vzz's sign and axis say little.", "The remaining notes are on the crystal's structure and ground state.", "The ground state's moments on plutonium are the spins alone, without the orbital moments that spin–orbit coupling brings. The real moments on plutonium, and their order, may be quite different, or they may vanish.", "The magnetic order is undecided, since the lowest states are too close to rank with confidence. The spins lie 7.5 Å or more apart and hardly couple, so they would be paramagnetic at all but the lowest temperatures.", "An order of the f orbitals strains the crystal by up to 0.3% and shifts atoms by up to 0.03 Å, which is averaged out in the structure that is given.", "The electrons with a U may settle in several states, and this is the lowest that a search found in this cell."]}, "run_times": {"this_property": ["r²SCAN+U single point with electric field gradients (18 atoms, 60 k-points, spin-polarised): 61 s on 16 vCPUs (Intel Xeon).", "r²SCAN+U single point (18 atoms, 60 k-points, spin-polarised): 91 s on 16 vCPUs (Intel Xeon).", "Together these used 41 vCPU-minutes."]}}